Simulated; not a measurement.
{"formula": "La5Sb", "space_group": "Cmmm", "property": "relaxed structure and formation energy", "method": {"name": "r²SCAN", "program": "dft", "known_error": "On alloys and other crystals with few anions or none in our tests, it missed measured formation enthalpies by 0.05 eV per atom and volumes by 1.5% on average. Its competing phases and elements may have used any of our builds. Put on one zero, their energies agreed within 0.13 meV per atom in nine of ten, but about one magnetic run in fifty ended in another state."}, "notes": ["DFT took every step of the relaxation. No distortion of lower symmetry was looked for, except any that an order of spins or orbitals brings, so the crystal may be unstable against one.", "The values with spin–orbit coupling rest on a further run, with no atom moved and the spins started along c. All the others leave it out.", "The hull is built from a list of measured and predicted phases of these elements, in the same method. Most of those were relaxed by a learned potential and then loosely by DFT, which in a few left the potential's cell as it was.", "The states at the Fermi level are averaged over about 0.1 eV.", "A label such as La1 counts that element's sites, in the structure's order.", "The formation energy is relative to double hcp La and rhombohedral Sb.", "Our list of phases has no other structure of this formula, so none was compared."], "caution": "Some of these results are doubtful; see the notes after them.", "structure": {"cell": {"a": 4.973, "b": 16.326, "c": 4.99}, "sites": [["La", "2a", 0, 0, 0], ["La", "4i", 0, 0.3454, 0], ["La", "4j", 0, 0.1575, 0.5], ["Sb", "2c", 0.5, 0, 0.5]], "relaxed_in": "r²SCAN", "before_relaxation": {"source": "a calculated one from the Alexandria database", "space_group": "Cmmm", "cell": {"a": 4.977, "b": 16.079, "c": 5.012}, "sites": [["La", "2a", 0, 0, 0], ["La", "4i", 0, 0.344, 0], ["La", "4j", 0, 0.1573, 0.5], ["Sb", "2c", 0.5, 0, 0.5]]}}, "values": {"formation_energy_eV_per_atom": -0.429, "energy_above_hull_meV_per_atom": 112, "cohesive_energy_eV_per_atom": 4.13, "band_gap_eV": 0.0, "states_at_fermi_level_per_eV_per_atom": 1.14, "unenhanced_sommerfeld_coefficient_mJ_per_K2_per_mol_of_atoms": 2.69, "density_g_per_cm3": 6.69, "volume_Å3_per_atom": 33.76, "magnetic_order": "ferromagnetic", "kind_of_order_is_decided_in_this_method": false, "net_moment_μB_per_formula_unit": 0.22, "formation_energy_with_spin_orbit_eV_per_atom": -0.428, "band_gap_with_spin_orbit_eV": 0.0, "dimensions_of_bonding": 3, "is_polar": false, "nearest_neighbours_Å": {"La–La": 3.52, "La–Sb": 3.52}, "neighbours": {"La1": "4 Sb at 3.52 Å and 8 La (4 at 3.54 and 4 at 3.58 Å)", "La2": "10 La at 3.52 to 3.99 Å and 2 Sb at 3.55 Å [cuboctahedron]", "La3": "10 La at 3.52 to 3.95 Å and 2 Sb at 3.58 Å [cuboctahedron]", "Sb": "12 La (4 at 3.52, 4 at 3.55 and 4 at 3.58 Å) [cuboctahedron]"}, "lowest_mixture_of_other_formulas": [{"formula": "La2Sb", "space_group": "I4/mmm", "share_of_atoms": 0.5, "formation_energy_eV_per_atom": -1.083, "structure_is_from": "the Materials Project"}, {"formula": "La", "share_of_atoms": 0.5}], "energy_above_that_mixture_meV_per_atom": 112}, "notes_on_the_results": {"notes": ["Started from a learned potential's guess instead, DFT relaxes the crystal into another form, which isn't clearly lower.", "The magnetic order is undecided, since the lowest states are too close to rank with confidence. DFT often gives a metal weak moments that the real one lacks, so this one's may not be real.", "Its states at the Fermi level have no value with spin–orbit coupling, since the ground state and the further runs with it and without it don't all have the same net moment, which may or may not be the coupling's doing."]}, "run_times": {"relaxation_and_ground_state": ["The learned potential PET-MAD, first guess at the structure, which DFT may not use (6 atoms): 15 s on 4 vCPUs (AMD EPYC).", "r²SCAN single point, 24 runs: from 12 s (6 atoms, 200 k-points, light settings) to 1.8 min (6 atoms, 400 k-points, spin-polarised) on 4 vCPUs (Intel Xeon), summing to 14 min.", "r²SCAN single point, 2 runs (12 atoms, spin-polarised, light settings): 20 s (100 k-points) and 31 s (96 k-points) on 16 vCPUs (Intel Xeon).", "r²SCAN relaxation, 3 runs (6 atoms): from 26 s (192 k-points, 3 steps) to 59 s (72 k-points, spin-polarised, 4 steps) on 4 vCPUs (Intel Xeon), summing to 2.3 min.", "r²SCAN relaxation, 3 runs (6 atoms): from 18 s (432 k-points, 5 steps) to 67 s (216 k-points, spin-polarised, 4 steps) on 16 vCPUs (Intel Xeon), summing to 2.3 min.", "r²SCAN single point with band energies (6 atoms, 400 k-points, bands at 202 k-points, spin-polarised): 20 s on 16 vCPUs (AMD EPYC).", "r²SCAN single point with density of states, 2 runs (6 atoms, 100 k-points, 800-point k-mesh for the density of states, spin-polarised): 27 to 39 s each on 16 vCPUs (Intel Xeon).", "r²SCAN+SOC single point with density of states (6 atoms, 100 k-points, 800-point k-mesh for the density of states): 66 s on 16 vCPUs (Intel Xeon).", "Together these used 2.6 vCPU-hours."]}}